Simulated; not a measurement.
{"what": "The passage of one W atom through monolayer 1H-WSe₂ with no defect.", "series": ["Metals through monolayer 1H-WSe₂ with no defect (the metal changes)", "W through monolayer 1H-WSe₂ with no defect, under biaxial tension (the strain changes)", "W through openings in monolayer 1H-WSe₂ (the opening changes)", "W through sheets with no defect (the sheet changes)"], "method": "Plane-wave PAW DFT in our DFT code, with a smooth cutoff about 450 eV, Gaussian smearing of 0.01 eV, a dipole correction and a search for lower electronic states at each minimum and top. Structures, and every value that names no other method, are from r²SCAN+rVV10 on Γ alone, at its own lattice constant. The values of HSE06+rVV10, rev-vdW-DF2, RPBE are single points at those structures, and not their own minima or saddles. HSE06's rVV10 has our DFT code's own fitted damping. RPBE has no dispersion. Each value under energies includes the change that r²SCAN+rVV10 gave on a Γ-centred 3×3 k-mesh. The periodic cell is neutral, with one guest, and the sheet free-standing, with no substrate, metal film or field. Energies are static, with no zero-point or thermal terms, and with collinear spin and no spin–orbit coupling.", "search": "The learned potential PET-MAD-S 1.6 proposed the structures: it dropped the atom on up to ten spots of each face (or of one, where they're alike) and put it at 16 random places in the sheet, all within 2.5 Å of the cell's middle, and relaxed 10 ways through, of which 1 had its minima relaxed in DFT. The minima and tops given here were then relaxed in r²SCAN+rVV10, with every atom free and the cell fixed, the tops by a climbing elastic band. The atom was also dropped on any of the usual sites that those lacked in r²SCAN+rVV10 itself. The path is the lowest over all those hops, which may be joined through copies by symmetry. Hops that looked far lower than the highest weren't climbed. No path was tried on which the atom stays behind in place of one of the sheet's, so a lower route may exist.", "lab_check": "The barriers are unchecked, as we found no measured one for a metal's passage through a known opening. Against related measurements, mostly on supported sheets or bulk crystals, r²SCAN+rVV10 missed two of our marks. Taking a top under the free atom's energy plus 0.3 eV as passable, it gave 4 of 5 reported outcomes (3 of them inferred with DFT's help), but not the only one that was blocked, Au at bilayer silica. For K on graphene it gave a binding 46% (0.46 eV) stronger, and a height just over 7% lower, than those on graphite, against marks of 25% and 7%. It met our marks on 6 bond lengths in graphene's holes (1.2% off on average; 4 are EXAFS fits of N-doped carbon powders) and on adatoms' sites and magnetism (5 of 6 right, but not Co's site).", "known_errors": "The search can miss a lower path or minimum. A second one, with other random starts and twice the effort, moved 5 of 58 random cases' barriers by over 0.1 eV: one down by 0.4 eV (53%), and four up by 8 to 14%. Another learned potential led DFT to a barrier over 0.1 eV lower in 2 of 27 (by 4 to 5%), and to such a deeper minimum in 1 of 28 (by 7% of its binding). Cells about twice as large moved 10 barriers by 0.05 eV on average (1.5% of their mean, but 45% of the smallest), and their binding energies by up to 7%, though the cases that depend most on the k-mesh weren't among them. In 4 cases VASP, on the same structures, differed by up to 0.02 eV in the barrier (at most 8%) and up to 0.13 eV in the binding energy (29% of that one).", "definitions": "A minimum counts if the guest has pulled none of the sheet's atoms from its place, or else only where no other was found. A landing is the lowest such one that an atom dropped from that side relaxed into, which can lie within the sheet, or at which the proposed paths stopped at over 2.2 Å from the middle on that side, if the way from there has the same top. A barrier is the path's top over that landing, so it leaves out the energy to get away again afterwards. The binding energy is the free atom's and the empty sheet's, less that of the deepest minimum that counts, which needn't lie on the path. A height is over the sheet's middle plane, as that lies about the atom. The solid metal is bcc W.", "empty_sheet": {"cell": "W27Se54", "unstrained_lattice_constant_A": 3.299, "faces_are_alike": true, "widest_straight_channel_radius_to_the_nuclei_A": 1.9, "cell_moment_muB": {"r²SCAN+rVV10": 0.0, "HSE06+rVV10": 0.0, "rev-vdW-DF2": 0.0, "RPBE": 0.0}, "highest_filled_and_lowest_empty_level_from_the_upper_vacuum_eV": {"r²SCAN+rVV10": [-5.34, -3.64], "HSE06+rVV10": [-5.56, -3.5]}}, "free_atom_moment_muB": {"r²SCAN+rVV10": 6.0, "HSE06+rVV10": 6.0, "rev-vdW-DF2": 6.0, "RPBE": 6.0}, "outcome": "A trap lies on the path, out of which the atom has to climb about 3.5 eV in r²SCAN+rVV10, more than the barrier from above. In r²SCAN+rVV10 the cell's moment is 6 μB at the upper landing and 2 at the top, so the barrier assumes that the spin changes freely on the way. In its deepest minimum the guest has opened a bond of the sheet, and pushed one W 1.5 Å from its site. That minimum still counts, as each atom keeps at least half of its bonds.", "energies": {"barrier_from_above_eV": {"r²SCAN+rVV10": 0.46, "HSE06+rVV10": 0.53, "rev-vdW-DF2": 0.01, "RPBE": 0.36}, "binding_energy_eV": {"r²SCAN+rVV10": 2.71, "HSE06+rVV10": 3.17, "rev-vdW-DF2": 3.07, "RPBE": 1.65}, "top_over_the_free_atom_eV": {"r²SCAN+rVV10": -0.73, "HSE06+rVV10": -0.64, "rev-vdW-DF2": -1.31, "RPBE": -0.23}, "top_over_the_deepest_minimum_eV": {"r²SCAN+rVV10": 1.99, "HSE06+rVV10": 2.52, "rev-vdW-DF2": 1.76, "RPBE": 1.42}, "deepest_minimum_over_the_solid_metal_eV": {"r²SCAN+rVV10": 5.64}, "top_over_the_solid_metal_eV": {"r²SCAN+rVV10": 7.63}}, "agreement": {"barrier_from_above": "The 4 functionals span 0.52 eV (113% of r²SCAN+rVV10's value), and agree on the sign.", "binding_energy": "The 4 functionals span 1.52 eV (56% of r²SCAN+rVV10's value), and agree on the sign.", "top_over_the_free_atom": "The 4 functionals span 1.08 eV (148% of r²SCAN+rVV10's value), and agree on the sign."}, "landing_from_above": {"height_A": 3.28, "nearest_neighbours_A": {"Se": [2.57, 2.57, 2.57], "W": [3.26]}, "guest_hirshfeld_moment_muB": 4.31, "guest_bader_charge_e": 0.42, "largest_move_of_a_sheet_atom_A": 0.12, "cell_moment_muB": {"r²SCAN+rVV10": 6.0, "HSE06+rVV10": 6.0, "rev-vdW-DF2": 6.0, "RPBE": 6.0}, "highest_filled_and_lowest_empty_level_from_the_upper_vacuum_eV": {"r²SCAN+rVV10": [-4.61, -3.79], "HSE06+rVV10": [-4.74, -3.66]}}, "deepest_minimum": {"height_A": -0.0, "nearest_neighbours_A": {"Se": [2.49, 2.49, 2.58, 2.58, 2.68, 2.68], "W": [2.54, 2.55, 2.63]}, "guest_hirshfeld_moment_muB": 0.0, "guest_bader_charge_e": 0.96, "sheet_bonds_opened": ["Se–W from 2.53 to 3.93 Å", "Se–W from 2.53 to 3.93 Å"], "sheet_bonds_made": ["Se–W from 4.16 to 2.68 Å", "Se–W from 4.16 to 2.68 Å"], "largest_move_of_a_sheet_atom_A": 1.5, "cell_moment_muB": {"r²SCAN+rVV10": 0.0, "HSE06+rVV10": 0.0, "rev-vdW-DF2": 0.0, "RPBE": 0.0}, "highest_filled_and_lowest_empty_level_from_the_upper_vacuum_eV": {"r²SCAN+rVV10": [-4.68, -3.93], "HSE06+rVV10": [-4.94, -3.83]}}, "top_of_the_path": {"height_A": 2.39, "nearest_neighbours_A": {"Se": [2.34, 2.39, 2.44], "W": [2.51]}, "guest_hirshfeld_moment_muB": 1.24, "guest_bader_charge_e": 0.68, "sheet_bonds_opened": ["Se–W from 2.53 to 3.40 Å"], "largest_move_of_a_sheet_atom_A": 0.71, "cell_moment_muB": {"r²SCAN+rVV10": 2.0, "HSE06+rVV10": 2.0, "rev-vdW-DF2": 2.0, "RPBE": 2.0}, "highest_filled_and_lowest_empty_level_from_the_upper_vacuum_eV": {"r²SCAN+rVV10": [-4.46, -3.91], "HSE06+rVV10": [-4.68, -3.75]}, "energy_of_bending_the_sheet_alone_eV": 2.94}, "lower_minimum_with_an_atom_of_the_sheet_out_of_its_place": {"under_the_deepest_that_counts_eV": 1.44, "height_A": 1.85, "from_the_axis_A": 1.18, "nearest_neighbours_A": {"Se": [2.28, 2.62, 2.62], "W": [2.59, 2.59, 3.0]}, "sheet_bonds_opened": ["Se–W from 2.53 to 4.48 Å", "Se–W from 2.53 to 4.48 Å", "Se–W from 2.53 to 3.97 Å"]}, "path": {"about": "From above to below, in r²SCAN+rVV10, without the finer mesh. Energies count from the landing from above, and the images' include the smearing's entropy.", "steps": [{"minimum_eV": 0.0, "height_A": 3.28, "nearest_neighbours_A": {"Se": [2.57, 2.57, 2.57], "W": [3.26]}}, {"hop": "climbed", "top_eV": 0.44, "images_height_A": [3.28, 2.69, 2.39, 1.93, 1.72, 1.51], "images_eV": [0.0, 0.37, 0.44, -0.05, -0.34, -0.74], "images_cell_moment_muB": [6.0, 4.0, 2.0, 0.0, 2.0, 0.0]}, {"minimum_eV": -0.74, "height_A": 1.51, "nearest_neighbours_A": {"W": [2.34, 2.89, 2.89], "Se": [2.4, 2.4, 2.64, 2.71]}}, {"hop": "climbed", "top_eV": -0.18, "images_height_A": [1.51, 1.13, 0.87, 0.64, 0.73, 0.44, -0.0], "images_eV": [-0.74, -0.18, -0.55, -0.73, -1.03, -0.78, -1.61], "images_cell_moment_muB": [0, 0, 0, 0, 0, 0, 0], "its_dips_relaxed": [{"minimum_eV": -3.05, "height_A": 1.85, "nearest_neighbours_A": {"Se": [2.28, 2.62, 2.62], "W": [2.59, 2.59, 3.0]}}]}, {"minimum_eV": -1.61, "height_A": -0.0, "nearest_neighbours_A": {"Se": [2.49, 2.49, 2.58, 2.58, 2.68, 2.68], "W": [2.54, 2.55, 2.63]}}, {"hop": "a copy of another by symmetry", "top_eV": -0.18, "images_height_A": [0.0, -0.44, -0.73, -0.64, -0.87, -1.13, -1.51], "images_eV": [-1.61, -0.78, -1.03, -0.73, -0.55, -0.18, -0.74], "images_cell_moment_muB": [0, 0, 0, 0, 0, 0, 0], "its_dips_relaxed": [{"minimum_eV": -3.05, "height_A": -1.85, "nearest_neighbours_A": {"Se": [2.28, 2.62, 2.62], "W": [2.59, 2.59, 3.0]}}]}, {"minimum_eV": -0.74, "height_A": -1.51, "nearest_neighbours_A": {"W": [2.34, 2.89, 2.89], "Se": [2.4, 2.4, 2.64, 2.71]}}, {"hop": "a copy of another by symmetry", "top_eV": 0.44, "images_height_A": [-1.51, -1.72, -1.93, -2.39, -2.69, -3.28], "images_eV": [-0.74, -0.34, -0.05, 0.44, 0.37, 0.0], "images_cell_moment_muB": [0.0, 2.0, 0.0, 2.0, 4.0, 6.0]}, {"minimum_eV": 0.0, "height_A": -3.28, "nearest_neighbours_A": {"Se": [2.57, 2.57, 2.57], "W": [3.26]}}]}, "structures": {"about": "Cartesian positions in Å, from r²SCAN+rVV10, of the guest and of 24 of the sheet's atoms about its way.", "cell": [[14.846, 8.572, 0.0], [-14.846, 8.572, 0.0], [0.0, 0.0, 17.0]], "empty": ["W 4.95 -0.95 0.00", "W 3.30 1.90 0.00", "Se 4.95 0.95 1.67", "Se 4.95 0.95 -1.67", "W 0.00 1.90 0.00", "Se 1.65 0.95 1.67", "Se 1.65 0.95 -1.67", "Se 0.00 3.81 1.67", "Se 0.00 3.81 -1.67", "W 0.00 -3.81 0.00", "Se 1.65 -4.76 1.67", "Se 1.65 -4.76 -1.67", "W -1.65 -0.95 0.00", "Se 0.00 -1.90 1.67", "Se 0.00 -1.90 -1.67", "W 3.30 -3.81 0.00", "W 1.65 -0.95 0.00", "Se 3.30 -1.90 1.67", "Se 3.30 -1.90 -1.67", "Se -3.30 -1.90 1.67", "Se -3.30 -1.90 -1.67", "W -3.30 1.90 0.00", "Se -1.65 0.95 1.67", "Se -1.65 0.95 -1.67"], "landing_from_above": ["W 1.65 -0.95 3.35", "W 4.97 -0.94 0.01", "W 3.32 1.92 0.01", "Se 4.97 0.96 1.68", "Se 4.95 0.95 -1.66", "W -0.02 1.91 0.01", "Se 1.65 1.05 1.74", "Se 1.65 0.93 -1.60", "Se -0.01 3.83 1.67", "Se 0.00 3.80 -1.67", "W 0.00 -3.83 0.01", "Se 1.65 -4.79 1.68", "Se 1.65 -4.76 -1.66", "W -1.67 -0.94 0.01", "Se -0.09 -1.95 1.74", "Se 0.02 -1.89 -1.60", "W 3.30 -3.83 0.01", "W 1.65 -0.95 0.09", "Se 3.38 -1.95 1.74", "Se 3.28 -1.89 -1.60", "Se -3.32 -1.91 1.67", "Se -3.29 -1.90 -1.67", "W -3.31 1.91 -0.01", "Se -1.67 0.96 1.68", "Se -1.65 0.95 -1.66"], "deepest_minimum": ["W 0.32 -0.20 0.00", "W 5.26 -1.28 0.00", "W 3.26 2.33 0.00", "Se 4.83 0.86 1.59", "Se 4.83 0.86 -1.59", "W 0.01 2.33 0.00", "Se 1.63 1.22 1.71", "Se 1.63 1.22 -1.71", "Se -0.01 4.04 1.76", "Se -0.01 4.04 -1.76", "W -0.04 -3.93 0.00", "Se 1.63 -4.79 1.68", "Se 1.63 -4.79 -1.68", "W -1.99 -1.28 0.00", "Se -0.11 -2.01 1.66", "Se -0.11 -2.01 -1.66", "W 3.30 -3.93 0.00", "W 2.95 -0.21 0.00", "Se 3.38 -2.01 1.66", "Se 3.38 -2.01 -1.66", "Se -3.50 -2.05 1.77", "Se -3.50 -2.05 -1.77", "W -3.28 1.86 0.00", "Se -1.57 0.86 1.59", "Se -1.57 0.86 -1.59"], "top_of_the_path": ["W 1.44 -0.96 2.55", "W 4.98 -0.94 -0.04", "W 3.33 1.94 -0.01", "Se 4.99 0.96 1.65", "Se 4.94 0.95 -1.70", "W -0.03 1.96 0.09", "Se 1.67 1.33 1.90", "Se 1.63 0.96 -1.58", "Se -0.03 3.91 1.68", "Se -0.01 3.78 -1.66", "W -0.03 -3.89 0.11", "Se 1.67 -4.80 1.71", "Se 1.62 -4.73 -1.62", "W -1.72 -0.94 0.16", "Se -0.47 -2.22 2.10", "Se 0.08 -1.85 -1.35", "W 3.31 -3.84 0.02", "W 1.93 -0.89 0.08", "Se 3.50 -2.03 1.80", "Se 3.36 -1.95 -1.69", "Se -3.44 -1.93 1.72", "Se -3.26 -1.89 -1.61", "W -3.30 1.91 0.03", "Se -1.69 1.00 1.76", "Se -1.63 0.91 -1.56"]}, "run_times": ["relaxation with r²SCAN+rVV10 in our DFT code (3 atoms): 8 s on 8 vCPUs (AMD EPYC).", "starting structures, relaxed by the learned potential PET-MAD-S 1.6 (81 atoms): 38 s on 4 vCPUs (AMD EPYC).", "r²SCAN+rVV10 relaxations in our DFT code, with searches for lower electronic states, 12 runs (81 to 82 atoms): 138 to 702 s each on 16 vCPUs (AMD EPYC).", "a search for resting places and paths, by the learned potential PET-MAD-S 1.6 (82 atoms): 2,257 s on 8 vCPUs (AMD EPYC).", "r²SCAN+rVV10 climbing elastic band in our DFT code, with a search for lower electronic states at its top, 3 runs (82 atoms): 485 to 1,889 s each on 16 vCPUs (AMD EPYC).", "single points in our DFT code, with searches for lower electronic states, by r²SCAN+rVV10, rev-vdW-DF2, RPBE, 5 runs (1 to 82 atoms): 36 to 971 s each on 16 vCPUs (AMD EPYC).", "HSE06+rVV10 single point in our DFT code, started from r²SCAN+rVV10's, with searches for lower electronic states, 4 runs (1 to 82 atoms): 16 to 66 s each on one H200.", "single points in our DFT code, with searches for lower electronic states, by r²SCAN+rVV10 (81 atoms): 196 s on 16 vCPUs (AMD EPYC).", "HSE06+rVV10 single point in our DFT code, started from r²SCAN+rVV10's, with searches for lower electronic states (81 atoms): 42 s on one H100.", "r²SCAN+rVV10 relaxation of the solid metal in our DFT code (1 atoms): 9 s on 8 vCPUs (AMD EPYC)."]}